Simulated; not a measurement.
{"material": "amorphous SiO₂/largely crystalline HfO₂ with an oxide layer of 75% Sc and 25% Al", "family": "dipole layers between amorphous silica and largely crystalline hafnia", "design": {"dopant": "Sc", "codopant": "Al", "share": 25}, "added_cations_1e14_per_cm2": {"Al": 1.81, "Sc": 5.44}, "method": "Learned potentials made this structure. NEP89 quenched the two films, and PET-MAD relaxed them, and then, with every mass set to 25 u, melted the middle of the stack at 5000 K, held it at 3200 K for 4.5 ps, cooled it to 1400 K in 9 ps and then to 100 K, and relaxed it. r²SCAN at 500 eV (PAW, Γ point, dipole correction) then relaxed it for up to 12 steps, towards 0.12 eV/Å. Atoms tagged 0 stayed where the potentials put them, and those tagged 2 moved as one body. The undoped stacks' and crystalline oxides' values were calculated beforehand in the DFT code, with the same PAW files. A threshold shift is the vacuum step of a blank, which is the same stack with a layer of HfO₂, less this stack's.", "check_against_measurements": "This method missed its check: for six elements, differences between mean shifts were 0.32 V off, where 0.25 was allowed and predicting no change gives 0.44. That supports a large change's direction, and not its size. The other quantities are unchecked. Measured with Al alone, in other stacks: +40 mV for each 10¹⁴/cm² (Suarez-Segovia et al., IEEE Electron Device Letters), and +0.12 V for 0.56 nm of its oxide (Zheng et al., IEEE Transactions on Electron Devices, 2022). Measured with Sc alone, in other stacks: −0.05 V for a whole film of its oxide, with fixed charge taken out (Adachi et al., ECS Transactions 11(4), 157, 2007).", "limits": "There is no silicon channel, gate metal or fixed charge, and the layer was put at the interface by hand. The potentials have no explicit long-range electrostatics. PET-MAD's energies favour large dipoles more than r²SCAN's do, so it probably exaggerates differences between layers. The slab's free faces can set its gap. The melt's height is fixed by an assumed volume for each oxide, which the added thickness mostly repeats.", "note": "This is one small glass. Its step scatters from glass to glass by 0.6 to 1.2 V, depending on the layer, so only the mean of many is a prediction. A state's shares are as the DFT code divides it among the atoms, and another division would give other shares.", "zero_of_the_shifts": "The blank only adds HfO₂ to HfO₂, which should shift nothing, yet its vacuum step lies 0.26 ± 0.05 V from that of the stack with no layer, for an unknown cause. So the zero of these shifts is unsure by about that much, and those from the blank were mostly more negative than the measured ones. This layer's mean shift is negative from the blank and positive from the stack with no layer, so the calculation doesn't show which way it moves a threshold.", "threshold_shift_of_all_cells_V": {"mean": -0.063, "standard_error": 0.067, "cells": 127, "mean_from_the_stack_with_no_layer": 0.198}, "r2SCAN": {"vacuum_step_hafnia_less_silica_eV": -2.476, "slab_gap_eV": 3.768, "highest_filled_state_shares": {"O": 0.95, "Si": 0.04, "Hf": 0.0, "Sc": 0.01, "Al": 0.0}, "lowest_empty_state_shares": {"O": 0.41, "Si": 0.0, "Hf": 0.58, "Sc": 0.0, "Al": 0.0}, "threshold_shift_V": 0.884, "largest_force_left_eV_per_angstrom": 0.137, "dopants": {"Al": {"effective_coordination_number": 5.21, "oxygen_bond_angstrom": 1.871, "share_of_its_oxygens_on_Si": 0.0, "share_of_its_oxygens_on_Hf": 1.0}, "Sc": {"effective_coordination_number": 4.52, "oxygen_bond_angstrom": 2.055, "share_of_its_oxygens_on_Si": 0.57, "share_of_its_oxygens_on_Hf": 0.43}}, "Si_O_Si_bridges": 40, "oxygens_on_one_Si": 16, "O_O_bonds": 0}, "structure_from_the_learned_potentials": {"cell_angstrom": [10.5, 10.5, 28.0], "elements": "O O O Si O Si O Si O O O Si Si O Si O Si O O Si O O O Si Si O O O Si Si O Si O Si O Si O Si O Si O O Si O Si O O O O Si O O O O O O O O O O Si O Si O Si O O O O O Si O O O O O Hf O Hf Hf Hf Hf O O O O Hf O O Hf O O Hf O O Hf O O Hf O O O Hf O O O O Hf O Hf Hf O O O Hf O Hf O Hf O Hf O O Hf O O O O O O O O O O Hf Hf O Hf O Hf O O Hf O Sc O Sc Al Al O O O O O O Sc O O O O O Sc Sc Sc", "tags": "00010110010111000001011011011100011010101001101101001010110000110101000111112111221121212222221222112111212122122211121211122221211211212212211211111111111111111111", "positions_angstrom": [[5.747, 2.725, 7.426], [1.735, 3.892, 5.458], [0.318, 4.396, 7.604], [6.193, 3.142, 8.92], [6.294, 5.914, 7.286], [3.625, 3.635, 10.522], [8.082, 2.72, 13.922], [0.259, 4.372, 5.977], [9.318, 0.576, 5.196], [2.29, 4.01, 9.623], [5.131, 6.697, 5.191], [9.748, 9.588, 10.648], [1.015, 4.866, 9.025], [0.091, 3.503, 14.861], [8.843, 1.992, 5.856], [10.344, 5.91, 5.574], [7.461, 5.685, 8.388], [9.013, 8.357, 5.836], [1.593, 8.544, 7.56], [7.742, 7.345, 11.027], [6.5, 4.325, 5.236], [5.448, 9.212, 9.838], [1.453, 8.781, 14.618], [5.953, 2.95, 5.837], [1.54, 7.988, 9.07], [6.553, 7.335, 12.157], [3.918, 0.04, 8.423], [10.344, 4.855, 10.138], [10.152, 5.412, 11.648], [4.241, 8.922, 8.838], [9.634, 3.344, 5.366], [9.035, 6.769, 6.038], [1.346, 0.962, 8.228], [7.018, 1.496, 13.68], [3.308, 9.598, 16.206], [6.416, 5.857, 5.657], [0.336, 8.574, 9.961], [2.049, 9.017, 6.078], [6.519, 1.777, 9.649], [10.226, 0.905, 8.259], [7.208, 6.524, 9.741], [4.352, 7.884, 7.529], [3.193, 3.701, 6.186], [1.497, 6.393, 8.895], [5.485, 7.316, 13.368], [0.735, 9.336, 5.22], [2.965, 8.4, 9.72], [5.685, 8.599, 14.357], [9.304, 1.963, 7.425], [9.184, 3.884, 13.98], [8.743, 6.346, 7.611], [9.842, 10.011, 7.532], [3.536, 4.3, 12.046], [4.4, 3.028, 5.273], [8.284, 8.829, 10.616], [3.531, 5.275, 6.667], [4.978, 3.999, 9.658], [6.255, 1.246, 12.3], [7.236, 1.981, 5.521], [2.794, 10.474, 6.185], [9.833, 9.723, 5.932], [7.792, 6.409, 5.083], [1.198, 2.305, 15.159], [9.626, 4.105, 12.451], [3.943, 6.858, 6.293], [9.79, 0.524, 9.818], [7.516, 4.09, 8.706], [9.01, 6.56, 11.677], [2.828, 7.73, 5.48], [3.059, 2.506, 7.308], [2.815, 0.906, 7.538], [10.071, 9.764, 12.238], [2.192, 5.442, 19.079], [4.019, 2.354, 17.406], [8.684, 5.552, 18.642], [7.084, 7.217, 16.624], [0.489, 5.612, 22.487], [5.684, 10.459, 16.461], [7.334, 3.95, 18.508], [1.121, 0.883, 18.495], [2.24, 8.276, 21.382], [7.488, 5.613, 22.487], [0.902, 9.641, 17.44], [9.258, 9.13, 15.856], [7.489, 6.865, 20.903], [6.462, 4.05, 16.612], [9.238, 8.276, 21.385], [5.711, 2.989, 19.339], [7.486, 4.141, 21.099], [5.735, 3.025, 21.389], [0.487, 9.391, 21.099], [9.237, 4.465, 22.914], [7.49, 0.36, 22.493], [7.486, 1.614, 20.911], [5.575, 8.166, 19.234], [0.488, 0.359, 22.493], [5.743, 9.713, 22.914], [2.238, 4.463, 22.917], [2.404, 3.857, 17.69], [2.303, 2.659, 19.285], [7.491, 9.394, 21.096], [6.048, 5.731, 18.62], [7.423, 7.334, 18.624], [0.511, 4.594, 17.416], [5.733, 1.657, 22.866], [7.743, 9.393, 17.942], [2.236, 6.905, 22.855], [0.143, 6.101, 18.846], [5.738, 6.908, 22.857], [3.987, 5.612, 22.485], [5.702, 2.005, 16.47], [3.985, 4.139, 21.097], [9.236, 9.711, 22.917], [9.24, 1.655, 22.866], [2.055, 8.069, 16.524], [9.676, 0.273, 18.741], [5.632, 5.854, 16.258], [2.235, 1.653, 22.868], [10.274, 9.779, 14.21], [5.735, 4.467, 22.911], [4.45, 9.507, 17.946], [4.326, 7.44, 16.968], [0.528, 1.002, 14.544], [2.236, 3.022, 21.392], [0.488, 6.864, 20.902], [3.988, 6.865, 20.902], [2.24, 9.71, 22.912], [3.811, 2.054, 10.949], [9.24, 6.906, 22.859], [3.029, 0.265, 18.764], [2.751, 8.094, 18.733], [0.488, 1.612, 20.91], [5.452, 5.942, 14.274], [2.007, 6.225, 15.233], [9.236, 3.024, 21.391], [3.991, 6.455, 18.805], [3.985, 1.614, 20.91], [5.741, 8.276, 21.383], [9.415, 7.967, 19.166], [3.99, 0.36, 22.492], [3.993, 9.392, 21.099], [8.833, 2.825, 19.327], [7.716, 0.818, 18.971], [0.488, 4.139, 21.1], [7.15, 9.277, 15.732], [3.877, 7.497, 12.989], [5.372, 0.602, 10.595], [4.215, 1.682, 19.109], [9.638, 9.215, 17.695], [1.003, 5.955, 12.361], [7.472, 1.978, 17.42], [5.594, 0.458, 18.96], [1.3, 2.111, 16.831], [2.613, 2.793, 14.578], [5.655, 2.115, 14.5], [3.987, 2.196, 13.09], [3.589, 0.342, 13.121], [8.911, 5.265, 14.758], [0.265, 7.135, 17.145], [7.745, 0.212, 14.356], [3.93, 5.03, 17.22], [2.702, 5.828, 13.24], [3.591, 9.316, 14.178], [0.143, 5.581, 15.713]]}, "structure_after_r2SCAN": {"cell_angstrom": [10.5, 10.5, 28.0], "elements": "O O O Si O Si O Si O O O Si Si O Si O Si O O Si O O O Si Si O O O Si Si O Si O Si O Si O Si O Si O O Si O Si O O O O Si O O O O O O O O O O Si O Si O Si O O O O O Si O O O O O Hf O Hf Hf Hf Hf O O O O Hf O O Hf O O Hf O O Hf O O Hf O O O Hf O O O O Hf O Hf Hf O O O Hf O Hf O Hf O Hf O O Hf O O O O O O O O O O Hf Hf O Hf O Hf O O Hf O Sc O Sc Al Al O O O O O O Sc O O O O O Sc Sc Sc", "tags": "00010110010111000001011011011100011010101001101101001010110000110101000111112111221121212222221222112111212122122211121211122221211211212212211211111111111111111111", "positions_angstrom": [[5.747, 2.725, 7.426], [1.735, 3.892, 5.458], [0.318, 4.396, 7.604], [6.202, 3.153, 8.909], [6.294, 5.914, 7.286], [3.608, 3.589, 10.428], [7.877, 2.492, 13.634], [0.259, 4.372, 5.977], [9.318, 0.576, 5.196], [2.281, 3.952, 9.539], [5.131, 6.697, 5.191], [9.698, 9.543, 10.515], [1.04, 4.874, 8.998], [-0.14, 3.251, 14.468], [8.843, 1.992, 5.856], [10.344, 5.91, 5.574], [7.461, 5.685, 8.388], [9.013, 8.357, 5.836], [1.593, 8.544, 7.56], [7.725, 7.366, 10.94], [6.5, 4.325, 5.236], [5.476, 9.129, 9.751], [1.413, 8.53, 14.292], [5.953, 2.95, 5.837], [1.552, 7.97, 9.049], [6.527, 7.329, 12.032], [3.918, 0.04, 8.423], [10.433, 4.945, 10.163], [9.996, 5.349, 11.658], [4.228, 8.898, 8.812], [9.634, 3.344, 5.366], [9.035, 6.769, 6.038], [1.346, 0.962, 8.228], [6.954, 1.174, 13.377], [3.26, 9.374, 15.878], [6.416, 5.857, 5.657], [0.3, 8.515, 9.883], [2.049, 9.017, 6.078], [6.551, 1.802, 9.634], [10.226, 0.905, 8.259], [7.169, 6.482, 9.728], [4.352, 7.884, 7.529], [3.193, 3.701, 6.186], [1.6, 6.375, 8.876], [5.33, 7.23, 13.085], [0.735, 9.336, 5.22], [2.948, 8.437, 9.719], [5.493, 8.459, 14.126], [9.304, 1.963, 7.425], [8.926, 3.688, 13.708], [8.743, 6.346, 7.611], [9.842, 10.011, 7.532], [3.409, 4.214, 11.955], [4.4, 3.028, 5.273], [8.237, 8.816, 10.426], [3.531, 5.275, 6.667], [4.973, 4.007, 9.631], [6.391, 0.648, 12.012], [7.236, 1.981, 5.521], [2.794, 10.474, 6.185], [9.833, 9.723, 5.932], [7.792, 6.409, 5.083], [0.989, 2.154, 14.92], [9.224, 4.022, 12.162], [3.943, 6.858, 6.293], [9.786, 0.523, 9.8], [7.516, 4.09, 8.706], [9.01, 6.635, 11.633], [2.828, 7.73, 5.48], [3.059, 2.506, 7.308], [2.815, 0.906, 7.538], [9.992, 9.65, 12.095], [2.164, 5.161, 18.568], [3.977, 2.056, 16.935], [8.673, 5.293, 18.156], [7.027, 6.975, 16.201], [0.496, 5.355, 22.017], [5.636, 10.221, 16.131], [7.35, 3.686, 18.026], [1.044, 0.642, 18.188], [2.246, 8.019, 20.912], [7.494, 5.356, 22.017], [0.852, 9.412, 17.093], [9.206, 8.841, 15.542], [7.496, 6.608, 20.433], [6.429, 3.788, 16.141], [9.245, 8.019, 20.915], [5.712, 2.737, 18.861], [7.493, 3.884, 20.629], [5.742, 2.768, 20.919], [0.494, 9.134, 20.629], [9.243, 4.208, 22.444], [7.496, 0.103, 22.023], [7.493, 1.357, 20.441], [5.575, 7.898, 18.806], [0.495, 0.102, 22.023], [5.749, 9.456, 22.444], [2.245, 4.205, 22.446], [2.381, 3.594, 17.14], [2.333, 2.44, 18.82], [7.497, 9.136, 20.626], [6.042, 5.462, 18.169], [7.41, 7.061, 18.181], [0.517, 4.409, 16.837], [5.74, 1.4, 22.395], [7.688, 9.13, 17.556], [2.243, 6.648, 22.384], [0.136, 5.823, 18.322], [5.744, 6.65, 22.386], [3.993, 5.355, 22.015], [5.684, 1.75, 16.053], [3.991, 3.882, 20.626], [9.243, 9.454, 22.447], [9.246, 1.398, 22.395], [2.042, 7.833, 16.22], [9.607, -0.016, 18.403], [5.596, 5.6, 15.847], [2.242, 1.395, 22.397], [10.259, 9.588, 14.006], [5.742, 4.21, 22.441], [4.414, 9.265, 17.596], [4.285, 7.188, 16.622], [0.582, 0.802, 14.218], [2.242, 2.765, 20.922], [0.494, 6.607, 20.431], [3.995, 6.608, 20.431], [2.247, 9.453, 22.442], [3.816, 2.019, 10.856], [9.247, 6.648, 22.389], [2.971, 0.018, 18.38], [2.695, 7.815, 18.401], [0.494, 1.355, 20.44], [5.221, 5.793, 13.888], [2.13, 6.056, 15.017], [9.243, 2.767, 20.92], [3.972, 6.151, 18.378], [3.992, 1.356, 20.439], [5.747, 8.019, 20.912], [9.405, 7.698, 18.723], [3.997, 0.102, 22.022], [3.999, 9.135, 20.628], [8.855, 2.586, 18.866], [7.658, 0.549, 18.528], [0.495, 3.882, 20.629], [7.089, 9.019, 15.416], [3.752, 7.429, 12.627], [5.344, 0.539, 10.382], [4.144, 1.45, 18.649], [9.61, 8.961, 17.334], [0.693, 5.656, 12.736], [7.471, 1.718, 16.98], [5.546, 0.217, 18.578], [1.065, 1.867, 16.555], [2.423, 2.856, 14.592], [5.512, 1.811, 14.076], [3.697, 2.162, 12.974], [3.296, 0.341, 12.954], [8.715, 5.048, 14.539], [0.207, 6.911, 16.666], [7.734, 0.019, 14.201], [3.961, 4.732, 16.792], [2.676, 5.764, 13.107], [3.443, 9.215, 13.861], [0.123, 5.442, 15.122]]}, "run_times": ["melt and quench of 2 cells with the learned potential PET-MAD, 64 runs (164 atoms): 2,057 to 5,938 s each on 4 vCPUs (AMD EPYC, Intel Xeon).", "r²SCAN relaxation, 128 runs (164 atoms): 103 to 852 s each on 16 vCPUs (AMD EPYC, Intel Xeon).", "HSE06 single point, 4 runs (164 atoms): 403 to 654 s each on 16 vCPUs (AMD EPYC)."]}